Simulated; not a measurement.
{"formula": "Na3CoIn3O8", "space_group": "R-3m", "property": "refractive index and optical absorption", "method": {"name": "r²SCAN+U by independent particles, moved to HSE06's gap, without excitons, local fields, phonons or spin–orbit coupling", "program": "dft", "known_error": "We have no test on magnets, and in our tests on 54 other crystals with direct gaps over 1.2 eV, it missed the refractive index measured below the gap by 3% on average."}, "notes": ["In a magnet one shift for all transitions is crude, and those within an ion's own shell, which colour many such crystals, are missing.", "Spin–orbit coupling, which is left out, may change the gap and this spectrum.", "The onsets share the error of HSE06's gap. In our tests on 44 magnetic insulators of 3d metals, HSE06 missed the measured gap, mostly an edge of absorption, by 0.7 eV on average, and was usually too wide.", "Coordinates of k are in the reciprocal axes of the conventional cell.", "The remaining notes are on the crystal's structure and ground state.", "In our tests on oxides, the gap in r²SCAN with a U missed measured ones by 0.5 eV on average, and was about as often too wide as too narrow.", "r²SCAN+U can choose the wrong magnetic order, or give one to a crystal that really has none."], "caution": "The crystal's structure or ground state is in some doubt; see the notes after the results.", "values": {"refractive_index_at_long_wavelengths": 2.0, "electronic_permittivity": 4.01, "refractive_index_at_589_nm": 2.1, "refractive_index_at_589_nm_by_polarisation": {"across c": 2.17, "along c": 1.95}, "birefringence_at_long_wavelengths": 0.183, "birefringence_at_589_nm": 0.226, "abbe_number": 12, "onset_of_direct_absorption_at_1_per_μm_eV": 3.16, "onset_above_band_gap_eV": 0.45, "onset_of_direct_absorption_at_10_per_μm_eV": 3.44, "direct_absorption_at_589_nm_per_μm": 0, "efficiency_of_an_ideal_solar_cell_0.5_μm_thick_by_direct_absorption_percent": 2.8}, "structure": {"cell": {"a": 6.316, "c": 16.278}, "sites": [["Na", "9d", 0.5, 0, 0.5], ["Co", "3a", 0, 0, 0], ["In", "9e", 0.5, 0, 0], ["O", "6c", 0, 0, 0.262], ["O", "18h", 0.1481, 0.8519, 0.0646]], "relaxed_in": "r²SCAN+U (U = 2.3 eV on Co)", "starting_structure": "a calculated one from the Alexandria database"}, "ground_state": {"method": "r²SCAN+U", "program": "dft", "energy_above_hull_meV_per_atom": 51, "magnetic_order": "ferromagnetic", "kind_of_order_is_decided_in_this_method": false}, "notes_on_the_results": {"notes": ["Every transition is moved up by 1.14 eV, which makes the least direct gap 2.90 eV, as in HSE06. The band gap in HSE06 is 2.72 eV, and without a phonon or the flip of a spin nothing is absorbed between the two.", "The transition across r²SCAN+U's least direct gap, at the zone-boundary point k = (0, 0.5, 1), is forbidden or nearly so: its Kane energy 2|p|²/m is under 0.01 eV. The first transition at that point whose mean Kane energy is 1 eV or more lies 1.28 eV higher.", "Some polarisation reaches 1 per μm at 3.14 eV, and at 3.36 eV all of them do, a spread of 0.22 eV. By axis, it is first reached at 3.14 eV across c and 3.36 eV along c.", "Up to 10 eV, the mean ε₂, smoothed by 0.1 eV, has peaks of 3.5 at 4.2 eV, 3.8 at 5.2 eV, 3.5 at 6.5 eV and 2.8 at 9.5 eV.", "Sunlight (AM1.5G) offers 3.8 mA/cm² above the band gap of 2.72 eV, of which a film 500 nm thick on a mirror, with no reflection at its front, absorbs 1.3 by direct transitions. With only the radiative loss of a perfect absorber with that gap, a film's efficiency would be 2.8%.", "The remaining notes are on the crystal's structure and ground state.", "The magnetic order is undecided, since the lowest states are too close to rank with confidence.", "The gap depends on the order: in r²SCAN+U and on the same k-points, another state, with opposed spins and no net moment, has a gap that is 0.17 eV wider."]}, "run_times": {"this_property": ["HSE06 single point with band energies (15 atoms, 50 k-points, bands at 4 k-points, spin-polarised): 37 s on 16 vCPUs (Intel Xeon).", "r²SCAN+U single point with independent-particle optics (15 atoms, 6×6×6 k-mesh, 114 bands, k·p interpolation between the k-points, spin-polarised): 1.8 min on 4 vCPUs (Intel Xeon).", "r²SCAN+U single point with independent-particle optics (15 atoms, 6×6×6 k-mesh, 1 k-point for the optics, 27 empty bands, spin-polarised): 69 s on 4 vCPUs (Intel Xeon).", "Together these used 22 vCPU-minutes."]}}